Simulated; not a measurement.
{"formula": "NbTe2", "space_group": "P-3m1", "property": "electric field gradients and quadrupole couplings", "method": {"name": "r²SCAN+rVV10", "program": "dft", "known_error": "In our tests on 74 crystals, none a known magnet or with a U, 83 quadrupole couplings lay typically 10% from the measured ones, but small ones can be far off, and in four salts with nearly degenerate d orbitals Fe's Mössbauer splittings were mostly 1.6 to 3 times too large."}, "notes": ["The gradients are for atoms at rest. Vzz is the tensor's principal value of largest size. A coupling is the size of eQVzz/h, for the isotope's tabulated quadrupole moment Q (Stone, IAEA, INDC(NDS)-0833, 2021).", "Spin–orbit coupling is left out, which can move the gradients at and beside Te. In our tests it moved some heavy elements' by next to nothing, and Bi's in Bi₂Se₃ by over half.", "The gradients are those of the magnetic state, whose order, uneven filling of the orbitals or slight distortion can give a site a gradient or an asymmetry that the structure's symmetry forbids. Where it makes a site's atoms differ, the largest is given. An NQR line leaves out the hyperfine field of that order, which would split it.", "The remaining notes are on the crystal's structure and ground state.", "A real form can lie above another if it is made at high pressure or temperature. DFT can also misrank two forms, as r²SCAN puts rutile above anatase, and hcp Co above bcc."], "caution": "Some of these results are doubtful; see the notes after them.", "values": {"sites": {"Nb": {"Vzz_1e21_V_per_m2": -7.88, "asymmetry": 0.0, "Vzz_axis": "along c", "isotope": "93Nb", "quadrupole_coupling_size_MHz": 61.0, "highest_NQR_line_MHz": 10.2}, "Te": {"Vzz_1e21_V_per_m2": -12.2, "asymmetry": 0.0}}}, "structure": {"cell": {"a": 3.696, "c": 6.896}, "sites": [["Nb", "1a", 0, 0, 0], ["Te", "2d", "1/3", "2/3", 0.263]], "relaxed_in": "r²SCAN+rVV10", "starting_structure": "a calculated one from the Materials Project"}, "ground_state": {"method": "r²SCAN+rVV10", "program": "dft", "energy_above_hull_meV_per_atom": 33, "magnetic_order": "antiferromagnetic", "kind_of_order_is_decided_in_this_method": false}, "notes_on_the_results": {"notes": ["By Löwdin's projections, Nb's d orbitals hold 4.33 electrons, and dxy + dx²−y² − (dxz + dyz)/2 − dz² is −0.18, with z along the axis of Vzz. These counts move charge from anions to cations, so they compare only between sites with like neighbours, and to about 0.03 electron. A positive imbalance makes Vzz more positive, but uneven p orbitals, which aren't counted, often outweigh it.", "At Te, a coarser mesh of k-points may change the gradient by up to a quarter, or by 0.04 × 10²¹ V/m² where it is small.", "The remaining notes are on the crystal's structure and ground state.", "The crystal lies 33 meV per atom above another structure of this formula, a measured one (COD 2310357) in space group C2/m.", "The magnetic order is undecided, since the lowest states are too close to rank with confidence. Only some starts reach its moments, and DFT often gives such a metal moments that the real one lacks, so this one's may not be real."]}, "run_times": {"this_property": ["r²SCAN+rVV10 single point with electric field gradients, 2 runs (6 atoms, spin-polarised): 12 s (1,445 k-points) and 63 s (2,904 k-points) on 16 vCPUs.", "r²SCAN+rVV10 single point (6 atoms, 1,620 k-points, spin-polarised): 25 s on 16 vCPUs (AMD EPYC).", "Together these used 27 vCPU-minutes."]}}